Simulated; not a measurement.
{"film": "amorphous In–Zn oxide (In:Zn = 1:2)", "atoms_in_a_cell": {"In": 24, "Zn": 48, "O": 84}, "method": "Plane-wave PAW calculations in our DFT code, on periodic amorphous cells of about 72 metal atoms, which a learned potential quenched and r²SCAN relaxed. The other methods are single points there, and the nuclei are at rest. DD-PBE0 has 1/ε∞ of exact exchange, and HISS is a double range-separated hybrid. DD-RSH-CAM has Thomas and Fermi's range here, counting the d shells, which isn't fitted to ε(q) as the published method's is. In the gaps that share is 0.249 and that range 1.29 Å⁻¹, while for ε∞ DD-PBE0's share is 1.11 over r²SCAN's ε∞ of the cell. The structures are from the one k-point (¼, ¼, ¼), and the levels and masses from a 2×2×2 mesh that includes Γ. Permittivities are by perturbation theory, with the field on a shifted 2×2×2 mesh. The middle of the smooth cutoff is at 540 eV, or 510 in the hybrids and 570 in TASK, and the ageing's trials were at 330.", "film's_making": "The film is modelled by 7 cubic, periodic and stoichiometric cells of 156 atoms, with no surface and no hydrogen of their own. A learned potential cooled each from a melt, at 10 K/ps from 1,900 to 700 K, at no pressure. 1 more of this film's cells was dropped for beginning to crystallise. r²SCAN relaxed the cells to zero pressure, though a cube keeps a shear stress of about 1 GPa, and aged them: it put a vacancy (neutral, and +2) or a proton at each O, or a hydride beside each metal atom, relaxed, undid that and relaxed again, and kept any form that was over 0.04 eV lower with no O–O or metal–metal bond. A wider search can still find lower ones. A sputtered or ALD film isn't made so, and its structure may differ.", "definitions": "The gap is from the highest filled level to the lowest empty one. The former is a localised tail state, so it isn't a Tauc gap. An edge's zero is the electrostatic potential within 0.5 Å of the O nuclei, less the free atom's, as a mean. It depends on the PAW datasets, so only changes between films in one method mean anything. Those aren't band offsets, since the zero moves with O's neighbours, as a core level does. The mass is the mean of three at the conduction band's minimum, with no carriers. The ions' part is harmonic and at fixed strain, and one soft mode can raise it greatly, so a film's is its cells' median. A metal atom is bonded to each O within 2.65 Å for In, 2.4 for Ga and 2.5 for Zn. The number of atoms that a state is spread over is the inverse of the sum of their shares' squares. Bragg strength is the mean of the three largest |⟨exp(ik·r)⟩|², and crystal-like atoms are counted by Steinhardt's q₆, each for the more ordered of the cations and the anions. A cell that passed 0.35 or 25% was dropped.", "known_errors": "In one cell of InGaZnO₄, Γ alone gave gaps within 0.05 eV (1.1%) of this mesh's in r²SCAN, TASK, HSE06, PBE0, DD-RSH-CAM and G₀W₀, and finer meshes raised r²SCAN's ε∞ by 0.4%. G₀W₀'s gap there, at Γ, was 21% wider from HSE06 than from r²SCAN. Before any ageing, eight cells of InGaZnO₄ that were three times as large had mean gaps at Γ 11 ± 4% narrower in r²SCAN and 7 ± 2% in HSE06 than eight of this size (with standard errors). So the gap isn't converged in size, probably since a larger cell holds a deeper tail state. In r²SCAN those cells were 1.3 ± 0.8% denser, and their mean bonds 0.1 to 0.2% longer. For ten cells drawn at random across the films, r²SCAN in VASP (at 600 eV, with its own PAW datasets) gave gaps at Γ 1.2 to 2.7% narrower than our DFT code's, and pressures of 0.8 to 1.1 GPa, which our DFT code's stiffnesses turn into 0.8 to 1.2% more volume. With harder datasets, at 750 eV and Γ alone, one of them had −0.6 GPa.", "lab_check": "Against measured films, r²SCAN's densities of InGaZnO₄, In₂O₃ and Ga₂O₃ were 2.3% off and the peaks of six bond lengths 0.9% (root mean squares), within our bars of 5 and 2%. Ten measured gaps, of eight compositions from In:Ga:Zn 1:0:1 to Ga₂O₃, were compared with the nearest of ours. On average HSE06's were 21% too narrow, which misses our bar of 15%, r²SCAN's 56%, TASK's 25% and those of G₀W₀ on r²SCAN 6%, while HISS's were 8% too wide, DD-PBE0's 9% and DD-RSH-CAM's 34%. A measured gap is an extrapolated onset, which leaves out the tail states that set these. HSE06's changes with composition were off by 18% of the measured changes (0.14 eV), within our bar of 50%. With no bar set, for InGaZnO₄ and Ga₂O₃ the root of DD-PBE0's ε∞ was 3 to 5% under the refractive index at 620 to 980 nm, and that ε∞ with the ions' part was 1 and 10% over the static permittivity. The masses and edges weren't checked.", "cell": 5, "structure_in_r²SCAN": {"cube's_side_Å": 12.4766, "positions_Å": ["In 0.986 7.004 7.376", "In 8.958 7.331 11.395", "In 3.297 6.180 10.039", "In 3.751 0.934 6.143", "In 6.593 0.002 0.598", "In 8.107 3.997 10.929", "In 9.677 11.637 1.551", "In 7.335 9.196 0.791", "In 0.063 3.494 2.228", "In 3.530 5.047 1.708", "In 6.674 12.028 6.506", "In 10.306 6.437 8.517", "In 7.372 5.673 1.359", "In 0.785 10.592 0.540", "In 11.327 6.189 4.430", "In 4.301 11.723 8.943", "In 7.027 7.116 8.862", "In 4.661 9.859 11.532", "In 11.908 0.453 3.227", "In 7.298 10.543 9.665", "In 4.964 3.187 11.999", "In 4.938 7.771 2.609", "In 1.848 10.193 6.935", "In 10.652 10.041 11.036", "Zn 6.475 1.471 9.872", "Zn 6.228 3.010 2.548", "Zn 12.313 6.448 11.258", "Zn 2.163 11.649 3.933", "Zn 7.212 9.994 3.643", "Zn 3.085 2.381 3.094", "Zn 5.564 6.339 11.565", "Zn 9.277 0.719 10.828", "Zn 1.406 8.805 9.726", "Zn 8.524 5.312 6.421", "Zn 7.688 8.751 6.656", "Zn 3.251 0.426 12.231", "Zn 4.325 8.725 8.176", "Zn 4.810 5.051 4.560", "Zn 8.230 1.058 3.732", "Zn 0.781 4.158 9.298", "Zn 11.775 4.247 7.021", "Zn 0.674 2.520 5.221", "Zn 11.358 1.349 8.799", "Zn 3.535 2.575 9.549", "Zn 2.252 8.252 4.402", "Zn 11.387 3.157 11.533", "Zn 6.806 2.975 5.675", "Zn 12.160 0.696 12.200", "Zn 2.672 7.881 12.458", "Zn 1.137 11.604 9.979", "Zn 1.747 5.247 4.561", "Zn 1.959 3.814 11.949", "Zn 2.974 4.254 7.005", "Zn 8.855 2.888 8.065", "Zn 9.852 1.371 5.795", "Zn 12.281 12.098 6.468", "Zn 9.000 4.099 3.687", "Zn 9.539 11.554 7.891", "Zn 5.203 0.072 3.264", "Zn 1.486 1.470 7.851", "Zn 4.277 6.921 6.357", "Zn 11.569 9.019 6.387", "Zn 9.353 2.301 1.134", "Zn 4.424 10.157 5.238", "Zn 10.742 7.994 1.367", "Zn 3.736 10.498 1.812", "Zn 12.030 9.484 3.462", "Zn 8.747 7.615 3.861", "Zn 0.894 7.080 1.857", "Zn 9.623 10.806 4.960", "Zn 10.499 5.145 1.035", "Zn 5.710 4.384 8.252", "O 2.700 4.322 9.004", "O 2.305 2.537 6.294", "O 9.727 3.821 12.245", "O 9.929 1.051 2.644", "O 11.113 1.432 10.683", "O 0.216 9.997 10.825", "O 12.334 5.680 8.512", "O 4.257 7.778 11.300", "O 3.313 1.077 8.358", "O 6.739 10.676 11.789", "O 0.875 6.793 3.792", "O 3.697 5.000 11.880", "O 10.825 7.482 10.356", "O 8.056 8.598 9.900", "O 1.567 7.229 10.958", "O 0.931 11.714 2.452", "O 9.412 11.362 9.915", "O 5.275 9.801 9.418", "O 0.431 8.942 7.928", "O 10.627 7.912 3.355", "O 8.722 0.591 0.207", "O 9.127 5.817 4.648", "O 7.778 10.917 1.975", "O 0.651 9.391 5.102", "O 2.456 10.524 8.948", "O 7.859 10.531 7.517", "O 5.405 3.093 9.683", "O 2.314 5.968 6.264", "O 9.214 6.538 0.973", "O 2.889 7.099 1.727", "O 5.915 11.098 4.486", "O 5.446 5.857 1.999", "O 4.450 3.043 1.646", "O 0.057 2.785 8.133", "O 5.906 7.919 7.190", "O 11.423 7.100 6.406", "O 7.379 3.952 7.296", "O 9.979 4.470 7.586", "O 8.584 7.077 7.401", "O 12.473 4.395 5.244", "O 3.056 2.275 11.458", "O 10.908 4.575 2.875", "O 3.154 4.260 3.745", "O 4.502 12.235 1.335", "O 4.169 7.035 4.374", "O 9.760 1.097 7.718", "O 1.742 12.009 5.878", "O 3.219 9.934 3.615", "O 4.747 4.955 6.629", "O 3.538 0.719 4.020", "O 6.243 1.587 11.813", "O 10.753 11.021 3.373", "O 5.801 1.397 6.041", "O 3.360 8.902 6.260", "O 1.614 4.345 1.283", "O 8.456 9.238 4.968", "O 4.524 11.484 6.793", "O 11.925 6.445 0.693", "O 7.165 8.133 2.775", "O 0.080 8.947 1.640", "O 6.710 1.087 2.574", "O 5.462 5.949 9.527", "O 1.365 12.358 11.810", "O 0.279 12.470 8.391", "O 1.014 2.047 3.341", "O 7.028 7.347 12.329", "O 6.560 4.635 12.105", "O 4.200 11.825 10.994", "O 11.239 11.445 0.194", "O 11.686 2.197 0.849", "O 9.540 9.132 0.122", "O 6.327 4.035 4.168", "O 8.493 12.368 5.303", "O 11.725 1.086 5.286", "O 5.213 9.302 1.237", "O 8.362 2.264 9.870", "O 0.283 4.402 11.121", "O 8.560 5.773 9.940", "O 2.721 9.838 0.241", "O 6.421 12.383 8.822", "O 10.818 10.796 6.574", "O 8.707 2.637 4.920", "O 8.087 3.718 1.995", "O 2.805 7.543 8.553"], "greatest_shear_stress_from_being_held_cubic_GPa": 1.0}, "network_in_r²SCAN": {"percent_of_atoms_by_their_number_of_bonds": {"In": {"4": 12, "5": 29, "6": 58}, "Zn": {"4": 88, "5": 12}, "O": {"3": 11, "4": 87, "5": 2}}, "bonds'_quartiles_Å": {"In–O": [2.101, 2.176, 2.234], "Zn–O": [1.952, 1.987, 2.042]}, "percent_of_linked_polyhedra_that_share": {"a corner": 83, "an edge": 17, "a face": 0}, "radius_of_a_cell's_widest_void_to_the_nuclei_Å": 2.5, "Bragg_strength": 0.3, "percent_of_crystal-like_atoms": 11, "mean_Bader_charges_e": {"In": 1.91, "Zn": 1.29, "O": -1.28}}, "edge_states_in_HSE06": {"highest_filled": {"atoms_that_it_is_spread_over": 7, "percent_on": {"In": 1, "Zn": 16, "O": 83}}, "lowest_empty": {"atoms_that_it_is_spread_over": 140, "percent_on": {"In": 22, "Zn": 31, "O": 47}}}, "warnings_on_these_values": ["permittivities: soft_polar_mode", "G₀W₀ on r²SCAN: gw_unconverged_gap"], "values": {"gap, in eV": {"r²SCAN": 0.97, "TASK": 1.82, "HSE06": 2.05, "HISS": 2.95, "DD-PBE0": 2.73, "DD-RSH-CAM": 3.53, "G₀W₀ on r²SCAN": 2.33}, "valence edge against a reference at the O atoms, in eV": {"r²SCAN": -10.14, "TASK": -10.62, "HSE06": -10.96, "HISS": -11.98, "DD-PBE0": -11.36, "DD-RSH-CAM": -12.21}, "conduction edge against a reference at the O atoms, in eV": {"r²SCAN": -9.17, "TASK": -8.81, "HSE06": -8.91, "HISS": -9.03, "DD-PBE0": -8.63, "DD-RSH-CAM": -8.67}, "electron's effective mass, in m₀": {"r²SCAN": 0.188, "TASK": 0.25, "HSE06": 0.228}, "optical permittivity ε∞": {"r²SCAN": 4.57, "DD-PBE0": 4.03}, "ions' part of the static permittivity": {"r²SCAN": 10.1}, "density, in g/cm³": {"r²SCAN": 6.19}, "mean In–O bond, in Å": {"r²SCAN": 2.181}, "mean Zn–O bond, in Å": {"r²SCAN": 2.003}, "mean number of bonds of In": {"r²SCAN": 5.46}, "mean number of bonds of Zn": {"r²SCAN": 4.12}, "mean number of bonds of O": {"r²SCAN": 3.92}}, "ageing_in_r²SCAN": {"trials": 576, "of_which_lowered_the_cell": 3, "lower_forms_taken": 3, "each_cell's_fall_in_energy_eV": [0.44], "like_trials_afterwards_at_random_sites": 24, "falls_of_over_0.04_eV_in_those": []}, "note_on_the_runs": "A run of the ageing, or of its test, holds dozens to hundreds of relaxations, of which only the longest gives the steps and atoms below. A figure in a warning there is one run's.", "run_times": ["anneals by molecular dynamics, and relaxations with a learned potential, and not DFT, 7 runs (156 atoms): 128 to 1,186 s each on one shared H100.", "r²SCAN relaxation of the atoms and the volume, in our DFT code (156 atoms): 28 s on 16 vCPUs (AMD EPYC).", "r²SCAN relaxations that age the cell, in our DFT code, 2 runs (155 to 157 atoms): 587 to 1,214 s each on one H200.", "r²SCAN relaxation of the atoms and the volume, in our DFT code (156 atoms): 13 s on one H200.", "permittivities by perturbation theory, in r²SCAN and then DD-PBE0, in our DFT code (156 atoms): 142 s on one H200.", "single points in r²SCAN, TASK, HSE06, HISS, DD-PBE0, DD-RSH-CAM, with the search for lower states, in our DFT code (156 atoms): 153 s on one H200.", "G₀W₀ on r²SCAN, in our DFT code (156 atoms): 35 s on one H200.", "effective masses by perturbation theory, in r²SCAN, TASK and HSE06, in our DFT code (156 atoms): 19 s on one H200.", "r²SCAN relaxations that test the cell's ageing, in our DFT code (155 atoms): 73 s on one H200."]}